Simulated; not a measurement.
{"formula": "SrCdSbBr", "space_group": "R-3m", "property": "band gap", "method": {"name": "HSE06, without phonons or spin–orbit coupling, but for the values that name the coupling", "program": "dft", "known_error": "In our tests on 27 semiconductors to which it gave under 1 eV, HSE06 missed the measured gap by 0.2 eV on average."}, "notes": ["The change that spin–orbit coupling makes to the gap is from HSE06 made self-consistent with it.", "In our tests on 16 gaps under 4 eV, HSE06 with the coupling was 0.2 eV narrower than measured on average, and it can be 1 eV narrower in an ionic crystal.", "Coordinates of k are in the reciprocal axes of the conventional cell."], "values": {"band_gap_eV": 0.99, "gap_type": "indirect, but nearly direct", "valence_top_at": "Γ", "conduction_bottom_at": "zone-boundary point k = (0, 0, 1.5)", "least_direct_gap_eV": 1.01, "least_direct_gap_at": "zone-boundary point k = (0, 0, 1.5)", "band_gap_with_spin_orbit_eV": 0.77, "least_direct_gap_with_spin_orbit_eV": 0.79}, "structure": {"cell": {"a": 4.735, "c": 39.291}, "sites": [["Sr", "6c", 0, 0, 0.1003], ["Cd", "6c", 0, 0, 0.3073], ["Sb", "6c", 0, 0, 0.3829], ["Br", "6c", 0, 0, 0.1981]], "relaxed_in": "r²SCAN+rVV10", "starting_structure": "a calculated one from the Alexandria database"}, "ground_state": {"method": "r²SCAN+rVV10", "program": "dft", "energy_above_hull_meV_per_atom": 25, "band_gap_eV": 0.7, "band_gap_with_spin_orbit_eV": 0.51, "magnetic_order": "none"}, "notes_on_the_results": {"notes": ["At their nearest, the two edges' k-points lie 0.24 Å⁻¹ apart."]}, "run_times": {"this_property": ["HSE06 single point with band energies, 2 runs (8 atoms): 8 s (16 k-points, bands at 1 k-point) and 27 s (100 k-points, bands at 2 k-points) on 16 vCPUs (AMD EPYC).", "HSE06+SOC single point with band energies (8 atoms, 16 k-points, bands at 1 k-point): 47 s on 16 vCPUs (AMD EPYC).", "Together these used 22 vCPU-minutes."]}}